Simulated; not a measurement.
{"material": "amorphous Hf₄₈Y₂₆Al₂₀Zr₆ oxide", "nominal_atomic_percent": {"Al": 7.22, "Hf": 17.33, "O": 63.9, "Y": 9.39, "Zr": 2.17}, "how_its_cells_were_made": "The learned potential PET-MAD-S 1.6 cooled 6 melts of about 98 atoms (starting temperature 4200 to 4500 K) at 93 to 99 K/ps, with its pressure corrected to DFT's, to 45% of their starting temperature, and then to 300 K in a few ps. VASP, in r²SCAN+rVV10 without spin, then relaxed each glass's atoms and volume at 0 K. Springs kept the hot anions from pairing. So fast a quench leaves more disorder than a real glass has, and the composition may really crystallise or unmix.", "cells": 6, "density": {"method": "The volume that VASP's r²SCAN+rVV10 gave after the learned potential's quench.", "known_error": "It was 4% from the measured density (root mean square) in 45 oxide glasses and dense films.", "g_per_cm3": 7.11}, "thermal_conductivity": {"method": "Calculated by the harmonic theory of Allen and Feldman, in r²SCAN+rVV10 without spin, by our plane-wave PAW DFT code. That relaxed each cell's atoms again at its volume, to 0.003 eV/Å, and found its force constants by perturbation theory, at 500 eV and Γ. They were interpolated to 4×4×4 wavevectors, with the long-ranged forces of the Born charges. A mode's diffusivity sums its couplings to the others by the heat flux, and we gave that sum's delta function a Gaussian's standard deviation of 1.1 to 1.2 meV, which is four spacings of the lower half of the modes. The modes have Bose–Einstein statistics, and the structure is frozen at every temperature. Anharmonicity, the long free paths of sound waves, any electrons' heat and a film's interfaces are left out.", "known_error": "It usually reads low, and it failed its check on films. For about 55 bulk oxide glasses at room temperature, it gave a median 0.8 of the measured value, and 0.65 to 1.1 for eight in ten. About a quarter of those were measured as diffusivities, which we multiplied by our own heat capacities. For 19 oxide and nitride films the median was 0.8 too, but that range was 0.5 to 1.6, and it predicted the changes between one laboratory's films no better than assuming none. In–Zn and In–Ga–Zn oxides read 0.45 to 0.75, and no oxide of Hf or Zr could be checked. Other temperatures are nearly unchecked, and the cold values can be much lower still, as Si₃N₄'s was at 100 K.", "numerical_tests": "In tests on three to fourteen oxide cells each, other k-points, a higher cutoff or HSE06 moved the value at 300 K by under 2%. Twice the atoms moved Al₂O₃'s by 2%, and SiO₂'s by −1 ± 8%. VASP's force constants, with our own sum, agreed within 3% in two cells.", "at_300_k_w_per_m_k": 0.869, "its_standard_error_over_the_cells": 0.02, "by_cell_at_300_k_w_per_m_k": {"1": 0.826, "2": 0.95, "3": 0.916, "4": 0.852, "5": 0.833, "6": 0.837}, "thermal_diffusivity_at_300_k_mm2_per_s": 0.349, "by_temperature_w_per_m_k": {"100 K": 0.411, "150 K": 0.581, "200 K": 0.709, "250 K": 0.802, "300 K": 0.869, "400 K": 0.952, "500 K": 0.999, "600 K": 1.03}}, "minimum_thermal_conductivity": {"method": "Cahill and Pohl's formula, for comparison, with the speeds of sound from Voigt's averages of VASP's r²SCAN+rVV10 elastic constants. For those a learned potential proposed how the ions follow a strain.", "known_error": "For about 75 oxides and nitrides, the value at 300 K was a median 1.0 times the measured one, and 0.7 to 1.6 for eight in ten. Such cells' Young's moduli average about a fifth under the measured ones, so the speeds are probably a tenth low.", "longitudinal_and_transverse_speeds_km_per_s": [5.09, 2.74], "at_300_k_w_per_m_k": 0.97, "at_high_temperature_w_per_m_k": 1.1}, "thermodynamics": {"method": "Our harmonic sums over the same r²SCAN+rVV10 modes of our DFT code, at constant volume.", "known_error": "They weren't checked against measurements. They leave out anharmonicity, expansion, the glass transition and the configurational entropy.", "heat_capacity_j_per_g_k": {"100 K": 0.141, "150 K": 0.215, "200 K": 0.273, "250 K": 0.317, "300 K": 0.35, "400 K": 0.391, "500 K": 0.415, "600 K": 0.43}, "vibrational_entropy_at_300_k_j_per_k_and_mole_of_atoms": 19.3, "zero_point_energy_mev_per_atom": 69.8}, "vibrations": {"method": "Our sums over the same harmonic r²SCAN+rVV10 modes and Allen–Feldman diffusivities of our DFT code, with the cells pooled. A participation ratio is 1 where all atoms share a mode's energy equally.", "known_error": "They weren't checked against measurements. In four cells of various glasses, VASP's wavenumbers agreed within about 5 cm⁻¹ (root mean square). So small a cell describes the lowest band poorly, and overstates a localised mode's participation ratio.", "columns": ["per cent of the modes", "their mean diffusivity in mm²/s", "per cent of the conductivity at 300 K", "their mean participation ratio at Γ", "per cent of the infrared intensity at Γ, by the Born charges of every cell"], "by_wavenumber_per_cm": {"0 to 50": [1.5, 0.871, 4.8, 0.19, 0.1], "50 to 100": [7.0, 0.507, 13.4, 0.23, 0.8], "100 to 150": [9.4, 0.406, 14.2, 0.25, 1.5], "150 to 200": [8.7, 0.359, 11.3, 0.32, 3.1], "200 to 250": [8.3, 0.312, 9.0, 0.38, 7.5], "250 to 300": [7.4, 0.305, 7.5, 0.4, 9.7], "300 to 350": [7.3, 0.309, 7.1, 0.38, 12.6], "350 to 400": [7.2, 0.322, 6.8, 0.38, 12.7], "400 to 450": [7.0, 0.326, 6.3, 0.36, 11.7], "450 to 500": [7.1, 0.306, 5.5, 0.33, 8.9], "500 to 550": [6.3, 0.301, 4.4, 0.31, 9.1], "550 to 600": [5.4, 0.284, 3.2, 0.29, 5.7], "600 to 650": [4.2, 0.286, 2.3, 0.29, 4.5], "650 to 700": [4.0, 0.269, 1.9, 0.23, 3.4], "700 to 750": [3.3, 0.232, 1.2, 0.22, 2.6], "750 to 800": [2.9, 0.194, 0.8, 0.15, 2.5], "800 to 850": [1.6, 0.124, 0.2, 0.09, 1.8], "850 to 900": [1.1, 0.086, 0.1, 0.04, 1.2], "900 to 950": [0.2, 0.03, 0.0, 0.03, 0.3], "950 to 1000": [0.1, 0.07, 0.0, 0.02, 0.2]}}, "dielectric_response": {"method": "Perturbation theory in r²SCAN+rVV10 by our DFT code, on a shifted 2×2×2 mesh, with the ions' part from the harmonic modes at Γ. One soft mode can dominate that part in a cell, so these are medians over every cell.", "known_error": "These weren't themselves checked against measurements. In 356 oxide cells both constants were a median 2% above those of a method in VASP, whose static constant erred by about 25% against measured oxides. That one was 1.6 to 1.8 times too high for five of nine films with much La or Zr, and only 0.4 to 0.6 of the four highest measured constants, those of Nb₂O₅, SrTa₂O₆, LaLuO₃ and a bismuth borate.", "electronic_dielectric_constant": 3.99, "static_dielectric_constant": 17.8, "mean_born_charges_e": {"Al": 2.93, "Hf": 4.8, "O": -2.36, "Y": 3.84, "Zr": 4.96}}, "run_times": ["r²SCAN+rVV10 relaxation, perturbation theory with a field and Allen–Feldman sums in our DFT code, 6 runs (97 to 102 atoms): 525 to 715 s each on 16 vCPUs (AMD EPYC)."]}